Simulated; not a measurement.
{"fragment": "SiHBr", "formula": "SiHBr", "face": "tetragonal MoSi₂(112)", "about": "Part of a network of reactions for the thermal atomic layer deposition of MoSi2 on itself. The slab was cut from the crystal at rev-vdW-DF2's lattice (a = 3.215, c = 7.867 Å), and is 8.3 Å thick, with its lowest 57% of atoms held and Si outermost. In rev-vdW-DF2 it had the lowest surface energy of 19 endings of 9 low-index faces that aren't polar, each in its smallest cell, at chemical potentials midway between those of the film's equilibria with its two neighbouring solids. In rev-vdW-DF2's tests of this slab with Cl, CO and an adatom, a finer k-mesh than the energies' moved an energy of adsorption by up to 0.02 eV (1.8%), a wider cell (where the site was the same) by 0.03 eV (2.3%), and more held layers by 0.09 eV (7.4%), where the percentages are of those energies' mean size. Its outer atoms shift off their symmetric places, in patterns that lie within 0.02 eV a cell of one another. The film is taken to be this form of the crystal, though it may grow in another, or be amorphous.", "method": "Plane-wave PAW DFT. rev-vdW-DF2 made the structures and vibrations, from starts that learned potentials proposed, and r²SCAN+rVV10, optB88-vdW and RPBE are single points on those structures. optB88-vdW is close kin to rev-vdW-DF2, so their agreement shows little, and RPBE has no dispersion, so it binds large fragments too weakly. A star marks what is adsorbed. Each fragment is alone in its cell on a clean face, where a film that grows is crowded and rough. Energies are electronic, with no zero-point energy unless they say so. The slab is Mo24Si60, with its lowest 48 atoms held, in a cell of 1.24 nm² by 25 Å, with a dipole correction. Its k-mesh is 2×2 shifted for structures and 3×3 for energies, which are extrapolated from a Gaussian smearing of 0.2 eV. Each energy had a search for lower electronic states. rev-vdW-DF2's also tested for a magnet, and the other methods have spin only where it found one. Free molecules and solids were relaxed in rev-vdW-DF2 too, in cells and meshes of their own, and each method has one cutoff for them and the slab. Atoms count as bonded within 1.22 times the sum of their covalent radii plus 0.1 Å, and hollows of different stacking aren't told apart. Wavenumbers are with the slab held still, so by the reduced mass the stretch of a bond to one of its atoms is too low, by up to about half where that atom is much the lighter.", "search": "The learned potential PET-MAD relaxed 40 starts, which were made by docking it at random sites. It then tried 16 changes to the lowest. Another learned potential relaxed 96 more starts. DFT relaxed 5 of the proposed structures.", "known_errors": ["Against 9 binding energies of H, O and small molecules on Ru, Rh and Ir, derived from measurements, the mean absolute error was 0.33 eV (29% of the mean size) in rev-vdW-DF2, 0.49 (43%) in r²SCAN+rVV10, 0.33 (29%) in optB88-vdW and 0.29 (25%) in RPBE. In rev-vdW-DF2, all of them were too strong. RPBE's error is mostly that of NH₃ and two alkanes, which it binds too weakly or not at all. In rev-vdW-DF2, 7 differences between them of over 0.2 eV (0.61 on average) were 25% off, and 100% had the right sign. So rev-vdW-DF2 missed our pass mark (0.2 eV and 25%, with differences under 50% off and 85% right in sign). Trends between faces are barely tested. No measured case had a halogen, a precursor or a large ligand, or was on Mo or a compound.", "A random 75 early fragments were searched again, about three times as hard and from another seed. In rev-vdW-DF2 that found a state over 0.1 eV lower (3% of a mean formation energy) in 6 of them, by at most 0.8 eV. The larger ones among them had had about 50 to 65 starts on PET-MAD, where later ones have 112."], "first_starts_that_became_something_else_on_PET-MAD": {"SiBr* + H*": 3, "SiH* + Br*": 2}, "formation_energy_eV": {"reaction": "SiH4(g) + HBr(g) → SiHBr* + 2 H2(g)", "rev-vdW-DF2": -1.54, "r²SCAN+rVV10": -1.63, "optB88-vdW": -1.51, "RPBE": -0.94, "range": "0.69 eV, 49% of their mean size (0.12 eV without RPBE)", "signs": "agree"}, "in_rev-vdW-DF2": {"bonded": "Si to 1 Mo and 1 Si", "bonds_to_the_slab_Å": {"Si1–Si(s)": [2.28], "Si1–Mo(s)": [2.55]}, "own_bonds_Å": {"Si1–H2": 1.5, "Si1–Br3": 2.28}, "bader_charge_e": 0.0, "bader_charges_e": {"Si1": 1.28, "H2": -0.62, "Br3": -0.66}, "work_function_eV": {"clean": 4.58, "with_it": 4.81}, "d_band_centre_of_the_bonded_atoms_when_clean_eV": -0.28, "largest_move_of_a_slab_atom_Å": 0.25, "wavenumbers_cm-1": "15 42 90 228 282 413 529 716 2117", "poses_and_their_eV_above_it_on_the_structures_mesh": [["Si to 1 Mo and 1 Si", 0.0], ["Si to 1 Mo and 1 Si", 0.02], ["Si to 2 Si", 0.04], ["Si to 1 Mo and 2 Si", 0.06]], "structure_Å": "Si1 0.00 0.00 1.35; H2 -1.02 0.81 2.08; Br3 1.60 -0.44 2.91; Mo(s) 0.61 0.22 -1.12; Si(s) -0.84 -1.73 0.14"}, "run_times": ["a search for a fragment's poses with the learned potential PET-MAD (87 atoms): 232 s on 16 vCPUs (AMD EPYC).", "relaxations with a learned potential, and not DFT (87 atoms): 5 s on one shared H100.", "rev-vdW-DF2 relaxation of a slab, 6 runs (84 to 87 atoms): 23 to 107 s each on 16 vCPUs (AMD EPYC).", "rev-vdW-DF2 single point on a slab, with a search for lower electronic states, 3 runs (84 to 87 atoms): 16 to 330 s each on 16 vCPUs (AMD EPYC).", "r²SCAN+rVV10 single point on a slab, with a search for lower electronic states, 2 runs (84 to 87 atoms): 92 to 195 s each on 16 vCPUs (AMD EPYC).", "optB88-vdW single point on a slab, with a search for lower electronic states, 2 runs (84 to 87 atoms): 29 to 46 s each on 16 vCPUs (AMD EPYC).", "RPBE single point on a slab, with a search for lower electronic states, 2 runs (84 to 87 atoms): 29 to 41 s each on 16 vCPUs (AMD EPYC).", "rev-vdW-DF2 force constants of an adsorbate by finite differences in the DFT code (87 atoms): 240 s on 16 vCPUs (AMD EPYC)."]}